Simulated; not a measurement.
{"formula": "Hf2ZrCoCu2Al3", "space_group": "Amm2", "property": "plasma frequency and Fermi velocity", "method": {"name": "r²SCAN", "program": "The DFT code and BoltzTraP2 26.3.1", "known_error": "In our tests on 28 metals, its plasma frequencies missed the measured ones by 13% in the median and were mostly too high, most of all in the magnets Fe and FeSn, at 1.7 and 2.6 times the measured."}, "notes": ["BoltzTraP2 interpolated the bands from 591 irreducible k-points. The sums over the Fermi surface are at 300 K, without spin–orbit coupling. The plasma frequency is Drude's, unscreened. All electrons are taken to have one mean free path λ, which isn't calculated. Correlations that make electrons heavier are left out.", "The remaining notes are on the crystal's structure and ground state.", "r²SCAN puts the magnetic metals Cr, Fe and Co too low in energy beside many of their compounds, so one that has been made can seem unstable, most of all where that element is among its competing phases."], "structure": {"cell": {"a": 4.012, "b": 11.172, "c": 6.398}, "sites": [["Hf", "4d", 0, 0.2032, 0], ["Zr", "2a", 0, 0, 0.3894], ["Co", "2a", 0, 0, 0.8017], ["Cu", "4e", 0.5, 0.1685, 0.2963], ["Al", "2b", 0.5, 0, 0.0391], ["Al", "4e", 0.5, 0.1205, 0.6764]], "relaxed_in": "r²SCAN", "starting_structure": "a calculated one from the Open Quantum Materials Database"}, "values": {"plasma_frequency_eV": 2.86, "rms_fermi_velocity_1e5_m_per_s": 2.84, "resistivity_times_mean_free_path_1e-16_ohm_m2": 18.3, "lowest_plasma_frequency_eV": 2.46, "highest_plasma_frequency_eV": 3.51, "resistivity_times_mean_free_path_along_best_axis_1e-16_ohm_m2": 13.4, "resistivity_times_mean_free_path_along_worst_axis_1e-16_ohm_m2": 22.4}, "ground_state": {"method": "r²SCAN", "program": "dft", "energy_above_hull_meV_per_atom": 2, "magnetic_order": "none"}, "notes_on_the_results": {"notes": ["The plasma frequency is 3.51 eV along a, 2.48 along b and 2.46 along c, with a root mean square of 2.86. On their own k-mesh, these sums have 0.62 states per eV and atom at the Fermi level.", "The resistivity times λ is 13.4 × 10⁻¹⁶ Ω m² along a, 22.4 along b and 22.4 along c, with a harmonic mean of 18.3."]}, "run_times": {"this_property": ["r²SCAN single point with band energies (9 atoms, 288 k-points, bands at 92 k-points): 36 s on 4 vCPUs (AMD EPYC).", "r²SCAN single point with band energies, 4 runs (9 atoms, 288 k-points): from 21 s (bands at 320 k-points) to 27 s (bands at 591 k-points) on 16 vCPUs (AMD EPYC), summing to 91 s.", "BoltzTraP2, band interpolation and Boltzmann transport, 3 runs (9 atoms, 6 bands): from 3 s (92 irreducible k-points) to 5 s (591 irreducible k-points) on 4 vCPUs (AMD EPYC), summing to 11 s.", "Together these used 27 vCPU-minutes."]}}